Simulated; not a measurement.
{"formula": "W3Ru3Ir2", "space_group": "Pmmm", "property": "orbital make-up of the electronic states", "method": {"name": "r²SCAN, with Löwdin's projections of the states", "program": "our DFT code", "known_error": "In our tests on 61 crystals, our DFT code and VASP agreed within 0.05 eV on a centre and 1 point on a share nine times in ten, but another choice of orbitals often changes a share by 10 to 60% of itself, and typically moves a centre by 0.1 eV, or by 0.3 for an early metal's d and 0.7 for a metal's p."}, "notes": ["Our DFT code projects the states on free atoms' orbitals, made orthogonal by Löwdin's method, and our own script averages over energy, so counts and shares are approximate.", "A shell's centre is the mean energy of the middle 80% of its filled states, over all its element's atoms, and its marks are the means around their 10% and 90% points. Its count includes its share of the bonds, so a formally empty shell has one too.", "Energies are from the Fermi level, and states are counted down to −12 eV, or −17 for W 5d. A shell may have gaps between its marks, so its centre is a mean and needn't be a level. Weight in a distant band can pull a mark far out, and the centre too.", "Densities of states are of both spins, and are converged to about 5%, except beside narrow peaks and in dips. Those at the Fermi level are averaged over about 0.1 eV, so beside a steep edge they take in its tail.", "The rest of the states lies in shells that aren't named, such as most elements' outer s, or in no orbital, as between the atoms. Most metals' empty p shells aren't projected on, so their neighbours' counts and shares take in part of that weight.", "These states are calculated without spin–orbit coupling, which would split Ir 5d and W 5d."], "structure": {"cell": {"a": 3.847, "b": 3.88, "c": 7.773}, "sites": [["W", "1a", 0, 0, 0], ["W", "2r", 0, 0.5, 0.2562], ["Ru", "1c", 0, 0, 0.5], ["Ru", "1f", 0.5, 0.5, 0], ["Ru", "1h", 0.5, 0.5, 0.5], ["Ir", "2s", 0.5, 0, 0.2533]], "relaxed_in": "r²SCAN", "starting_structure": "a calculated one from the Alexandria database"}, "values": {"filled_shells": {"W 5d": {"electrons_per_atom": 4.8, "centre_eV": -3.21, "lower_mark_eV": -5.9, "upper_mark_eV": -0.7}, "Ru 4d": {"electrons_per_atom": 7.2, "centre_eV": -2.98, "lower_mark_eV": -5.7, "upper_mark_eV": -0.7}, "Ir 5d": {"electrons_per_atom": 7.8, "centre_eV": -3.64, "lower_mark_eV": -5.8, "upper_mark_eV": -1.1}}, "states_at_the_fermi_level_per_eV_per_atom": 0.64, "mean_states_per_eV_per_atom_in_ranges_from_the_fermi_level": {"−1.5 to 0 eV": 0.96, "−0.3 to 0 eV": 0.74, "0 to 0.3 eV": 0.56, "0 to 1.5 eV": 0.67}, "shares_at_the_fermi_level_percent": {"Ru 4d": 46, "W 5d": 28, "Ir 5d": 16, "the rest": 9}, "states_at_the_fermi_level_per_eV_per_atom_of_its_element": {"W 5d": 0.48, "Ru 4d": 0.79, "Ir 5d": 0.42}}, "ground_state": {"method": "r²SCAN", "program": "our DFT code", "energy_above_hull_meV_per_atom": 81, "magnetic_order": "none"}, "notes_on_the_results": {"notes": ["Within 1.5 eV of the Fermi level the density of states, per eV and atom and averaged over about 0.1 eV, is highest (1.08) at the lower end of that range. Within 1.5 eV of the Fermi level it is lowest (0.53) at +0.25 eV."]}, "run_times": {"this_property": ["Our DFT code, r²SCAN single point with density of states (8 atoms, 405 k-points, 2,601-point k-mesh for the density of states): 15 s on 16 vCPUs (AMD EPYC)."]}}